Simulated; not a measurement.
{"series": "Crystals of M(acac)3 (acac is CC(=O)C=C(C)[O-])", "what_changes": "the metal M, or the crystal's form", "about": "These values are gathered from the members' own records, and the series may have further members that aren't given here. A pair of members is compared in the methods that have both. The methods disagree on it if two put it in opposite orders, each by more than any stated margin, and it's otherwise too close to tell if one is within that margin. Signs are counted likewise. A percentage is null where the mean size is within the margin. Agreement between methods doesn't show that they're right.", "quantities": [{"quantity": "the static energy of sublimation, in kJ/mol", "methods_and_checks": ["Plane-wave PAW DFT in VASP 6.6.1, at 520 eV, without spin–orbit coupling. rev-vdW-DF2 relaxed the crystal, with its cell and in its starting symmetry unless a mode at Γ proved clearly unstable, and the free molecule. r²SCAN-D4, r²SCAN+rVV10 and, in all but the dearest crystals, PBE0-D4 are single points on those structures. The compound is taken to stay this crystal and to evaporate whole: melting, other crystal forms, the loss of a ligand and decomposition weren't calculated, so a value doesn't show that it can be sublimed. In a check against measurements, rev-vdW-DF2 met our marks for enthalpies and temperatures, but missed our mark for changes between like compounds. They're mostly halides, carbonyls, cyclopentadienyls and β-diketonates, with no amide or alkoxide. Some vibrations, single points and gases' shapes were redone after its first scores. On 69 measured crystals the enthalpy's mean error was 13% in rev-vdW-DF2, 13% in r²SCAN-D4, 19% in r²SCAN+rVV10 and 11% in PBE0-D4, with biases of +8%, +3%, +17% and +3%. Part of that is the measurements', as two of one compound differ by 13% on average, in the 39 that have several. In rev-vdW-DF2 the change between 92 like pairs was off by 14 kJ/mol (81% of its mean size), with the right sign in 40 of the 53 changes of 10 kJ/mol or more. On 29, the kelvins at which a measured pressure is reached were off by 8%, 12%, 8% and 12%, in that order of methods, and the pressures by a mean 1.0, 1.6, 1.0 and 1.7 powers of ten. For the 16 metal-organics, hypothetical packings included, log10 of the calculated pressure over the measured one averaged +1.2, +1.9, +0.1 and +2.4, and 9 M(acac)3's entropies of sublimation were 12 to 20% too high, which r²SCAN+rVV10's high enthalpies offset. Hypothetical packings were off by 24% in 25 enthalpies and 15% in 6 temperatures, in rev-vdW-DF2. The worst temperature, ZrBr4's, was off by -44%."], "members": [{"member": "Al(acac)3 in P2_1/c, COD 2015833", "note": "Free Al(acac)3 has 2 modes under 15 cm⁻¹ in size. Unless it's only a group's turning, such a mode swings too far in the harmonic model, and each may overstate the pressure two to four times.", "rev-vdW-DF2": 140.7, "r²SCAN-D4": 131.7, "r²SCAN+rVV10": 147.7, "PBE0-D4": 126.5}, {"member": "Al(acac)3 in P2_1/c, COD 2015834", "rev-vdW-DF2": 141.2, "r²SCAN-D4": 132.0, "r²SCAN+rVV10": 148.2, "PBE0-D4": 126.6}, {"member": "Sc(acac)3 in Pbca, hypothetical, packed as its analogue in COD 2206240", "note": "Free Sc(acac)3 has 2 modes under 15 cm⁻¹ in size. Unless it's only a group's turning, such a mode swings too far in the harmonic model, and each may overstate the pressure two to four times.", "rev-vdW-DF2": 142.3, "r²SCAN-D4": 134.0, "r²SCAN+rVV10": 148.8, "PBE0-D4": 130.5}, {"member": "V(acac)3 in Pbca, COD 2206240", "note": "One k-point may be too few for the crystal's vibrations (its gap is 0.2 eV, and their cell has forces of up to 0.00 eV/Å), so the entropy and its lowest modes are less sure.", "rev-vdW-DF2": 139.7, "r²SCAN-D4": 130.8, "r²SCAN+rVV10": 147.5, "PBE0-D4": 127.3}, {"member": "Cr(acac)3 in P2_1/c, COD 2016084", "rev-vdW-DF2": 142.8, "r²SCAN-D4": 136.0, "r²SCAN+rVV10": 151.4, "PBE0-D4": 131.3}, {"member": "Co(acac)3 in P2_1/c, COD 2016055", "rev-vdW-DF2": 145.1, "r²SCAN-D4": 135.8, "r²SCAN+rVV10": 153.5, "PBE0-D4": 129.7}, {"member": "Ga(acac)3 in P2_1/c, hypothetical, packed as its analogue in COD 2015833", "note": "Free Ga(acac)3 has 3 modes under 15 cm⁻¹ in size. Unless it's only a group's turning, such a mode swings too far in the harmonic model, and each may overstate the pressure two to four times.", "rev-vdW-DF2": 143.0, "r²SCAN-D4": 135.7, "r²SCAN+rVV10": 150.7, "PBE0-D4": 131.8}, {"member": "Ru(acac)3 in P2_1/c, COD 7027948", "note": "One k-point may be too few for the crystal's vibrations (its gap is 0.2 eV, and their cell has forces of up to 0.01 eV/Å), so the entropy and its lowest modes are less sure.", "rev-vdW-DF2": 145.8, "r²SCAN-D4": 138.1, "r²SCAN+rVV10": 154.3, "PBE0-D4": 134.5}, {"member": "Rh(acac)3 in P2_1/c, hypothetical, packed as its analogue in COD 2016084", "rev-vdW-DF2": 147.3, "r²SCAN-D4": 140.1, "r²SCAN+rVV10": 155.9, "PBE0-D4": 136.1}, {"member": "In(acac)3 in P2_1/c, hypothetical, packed as its analogue in COD 2016084", "note": "Free In(acac)3 has 2 modes under 15 cm⁻¹ in size. Unless it's only a group's turning, such a mode swings too far in the harmonic model, and each may overstate the pressure two to four times.", "rev-vdW-DF2": 141.3, "r²SCAN-D4": 131.6, "r²SCAN+rVV10": 147.3, "PBE0-D4": 128.2}, {"member": "Os(acac)3 in P2_1/c, hypothetical, packed as its analogue in COD 7027948", "rev-vdW-DF2": 145.6, "r²SCAN-D4": 136.9, "r²SCAN+rVV10": 153.8, "PBE0-D4": 134.6}, {"member": "Ir(acac)3 in P2_1/c, hypothetical, packed as its analogue in COD 2016084", "rev-vdW-DF2": 147.9, "r²SCAN-D4": 139.1, "r²SCAN+rVV10": 156.0, "PBE0-D4": 135.5}], "agreement": {"margin": 2.0, "all methods": {"on_each_member's_sign": {"agree": 12, "disagree": 0}, "on_each_pair's_order": {"agree": 35, "disagree": 1, "too_close_to_tell": 30}}, "r²SCAN-D4 against rev-vdW-DF2": {"on_each_member's_sign": {"agree": 12, "disagree": 0}, "on_each_pair's_order": {"agree": 38, "disagree": 0, "too_close_to_tell": 28}, "mean_difference": -8.41, "mean_absolute_difference_as_percent_of_the_mean_size": 5.9, "mean_absolute_difference_in_changes_between_members_as_percent_of_their_mean_size": 34.2}, "r²SCAN+rVV10 against rev-vdW-DF2": {"on_each_member's_sign": {"agree": 12, "disagree": 0}, "on_each_pair's_order": {"agree": 42, "disagree": 0, "too_close_to_tell": 24}, "mean_difference": 7.7, "mean_absolute_difference_as_percent_of_the_mean_size": 5.4, "mean_absolute_difference_in_changes_between_members_as_percent_of_their_mean_size": 31.5}, "PBE0-D4 against rev-vdW-DF2": {"on_each_member's_sign": {"agree": 12, "disagree": 0}, "on_each_pair's_order": {"agree": 38, "disagree": 1, "too_close_to_tell": 27}, "mean_difference": -12.5, "mean_absolute_difference_as_percent_of_the_mean_size": 8.7, "mean_absolute_difference_in_changes_between_members_as_percent_of_their_mean_size": 53.0}}}, {"quantity": "the temperature at which the crystal's vapour pressure is 133 Pa, in K", "methods_and_checks": ["Plane-wave PAW DFT in VASP 6.6.1, at 520 eV, without spin–orbit coupling. rev-vdW-DF2 relaxed the crystal, with its cell and in its starting symmetry unless a mode at Γ proved clearly unstable, and the free molecule. r²SCAN-D4, r²SCAN+rVV10 and, in all but the dearest crystals, PBE0-D4 are single points on those structures. The compound is taken to stay this crystal and to evaporate whole: melting, other crystal forms, the loss of a ligand and decomposition weren't calculated, so a value doesn't show that it can be sublimed. Every method shares rev-vdW-DF2's harmonic vibrations. The crystal has no thermal expansion or disorder, which overstates the entropy of sublimation and the pressure. The gas is ideal, with one conformer and any mirror image. Above its melting point the real pressure is the liquid's, which is lower. In a check against measurements, rev-vdW-DF2 met our marks for enthalpies and temperatures, but missed our mark for changes between like compounds. They're mostly halides, carbonyls, cyclopentadienyls and β-diketonates, with no amide or alkoxide. Some vibrations, single points and gases' shapes were redone after its first scores. On 69 measured crystals the enthalpy's mean error was 13% in rev-vdW-DF2, 13% in r²SCAN-D4, 19% in r²SCAN+rVV10 and 11% in PBE0-D4, with biases of +8%, +3%, +17% and +3%. Part of that is the measurements', as two of one compound differ by 13% on average, in the 39 that have several. In rev-vdW-DF2 the change between 92 like pairs was off by 14 kJ/mol (81% of its mean size), with the right sign in 40 of the 53 changes of 10 kJ/mol or more. On 29, the kelvins at which a measured pressure is reached were off by 8%, 12%, 8% and 12%, in that order of methods, and the pressures by a mean 1.0, 1.6, 1.0 and 1.7 powers of ten. For the 16 metal-organics, hypothetical packings included, log10 of the calculated pressure over the measured one averaged +1.2, +1.9, +0.1 and +2.4, and 9 M(acac)3's entropies of sublimation were 12 to 20% too high, which r²SCAN+rVV10's high enthalpies offset. Hypothetical packings were off by 24% in 25 enthalpies and 15% in 6 temperatures, in rev-vdW-DF2. The worst temperature, ZrBr4's, was off by -44%."], "members": [{"member": "Al(acac)3 in P2_1/c, COD 2015833", "note": "Free Al(acac)3 has 2 modes under 15 cm⁻¹ in size. Unless it's only a group's turning, such a mode swings too far in the harmonic model, and each may overstate the pressure two to four times.", "rev-vdW-DF2": 403.0, "r²SCAN-D4": 376.0, "r²SCAN+rVV10": 424.0, "PBE0-D4": 361.0}, {"member": "Sc(acac)3 in Pbca, hypothetical, packed as its analogue in COD 2206240", "note": "Free Sc(acac)3 has 2 modes under 15 cm⁻¹ in size. Unless it's only a group's turning, such a mode swings too far in the harmonic model, and each may overstate the pressure two to four times.", "rev-vdW-DF2": 409.0, "r²SCAN-D4": 384.0, "r²SCAN+rVV10": 429.0, "PBE0-D4": 374.0}, {"member": "V(acac)3 in Pbca, COD 2206240", "note": "One k-point may be too few for the crystal's vibrations (its gap is 0.2 eV, and their cell has forces of up to 0.00 eV/Å), so the entropy and its lowest modes are less sure.", "rev-vdW-DF2": 415.0, "r²SCAN-D4": 388.0, "r²SCAN+rVV10": 440.0, "PBE0-D4": 377.0}, {"member": "Cr(acac)3 in P2_1/c, COD 2016084", "rev-vdW-DF2": 419.0, "r²SCAN-D4": 398.0, "r²SCAN+rVV10": 446.0, "PBE0-D4": 384.0}, {"member": "Co(acac)3 in P2_1/c, COD 2016055", "rev-vdW-DF2": 428.0, "r²SCAN-D4": 399.0, "r²SCAN+rVV10": 454.0, "PBE0-D4": 380.0}, {"member": "Ga(acac)3 in P2_1/c, hypothetical, packed as its analogue in COD 2015833", "note": "Free Ga(acac)3 has 3 modes under 15 cm⁻¹ in size. Unless it's only a group's turning, such a mode swings too far in the harmonic model, and each may overstate the pressure two to four times.", "rev-vdW-DF2": 393.0, "r²SCAN-D4": 372.0, "r²SCAN+rVV10": 415.0, "PBE0-D4": 360.0}, {"member": "Ru(acac)3 in P2_1/c, COD 7027948", "note": "One k-point may be too few for the crystal's vibrations (its gap is 0.2 eV, and their cell has forces of up to 0.01 eV/Å), so the entropy and its lowest modes are less sure.", "rev-vdW-DF2": 434.0, "r²SCAN-D4": 410.0, "r²SCAN+rVV10": 461.0, "PBE0-D4": 399.0}, {"member": "Rh(acac)3 in P2_1/c, hypothetical, packed as its analogue in COD 2016084", "rev-vdW-DF2": 438.0, "r²SCAN-D4": 415.0, "r²SCAN+rVV10": 465.0, "PBE0-D4": 402.0}, {"member": "In(acac)3 in P2_1/c, hypothetical, packed as its analogue in COD 2016084", "note": "Free In(acac)3 has 2 modes under 15 cm⁻¹ in size. Unless it's only a group's turning, such a mode swings too far in the harmonic model, and each may overstate the pressure two to four times.", "rev-vdW-DF2": 395.0, "r²SCAN-D4": 367.0, "r²SCAN+rVV10": 413.0, "PBE0-D4": 357.0}, {"member": "Ir(acac)3 in P2_1/c, hypothetical, packed as its analogue in COD 2016084", "rev-vdW-DF2": 443.0, "r²SCAN-D4": 415.0, "r²SCAN+rVV10": 469.0, "PBE0-D4": 403.0}], "agreement": {"margin": 5.0, "all methods": {"on_each_member's_sign": {"agree": 10, "disagree": 0}, "on_each_pair's_order": {"agree": 34, "disagree": 0, "too_close_to_tell": 11}}, "r²SCAN-D4 against rev-vdW-DF2": {"on_each_member's_sign": {"agree": 10, "disagree": 0}, "on_each_pair's_order": {"agree": 37, "disagree": 0, "too_close_to_tell": 8}, "mean_difference": -25.3, "mean_absolute_difference_as_percent_of_the_mean_size": 6.1, "mean_absolute_difference_in_changes_between_members_as_percent_of_their_mean_size": 16.2}, "r²SCAN+rVV10 against rev-vdW-DF2": {"on_each_member's_sign": {"agree": 10, "disagree": 0}, "on_each_pair's_order": {"agree": 40, "disagree": 0, "too_close_to_tell": 5}, "mean_difference": 23.9, "mean_absolute_difference_as_percent_of_the_mean_size": 5.7, "mean_absolute_difference_in_changes_between_members_as_percent_of_their_mean_size": 17.9}, "PBE0-D4 against rev-vdW-DF2": {"on_each_member's_sign": {"agree": 10, "disagree": 0}, "on_each_pair's_order": {"agree": 35, "disagree": 0, "too_close_to_tell": 10}, "mean_difference": -38.0, "mean_absolute_difference_as_percent_of_the_mean_size": 9.1, "mean_absolute_difference_in_changes_between_members_as_percent_of_their_mean_size": 22.8}}}]}